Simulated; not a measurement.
{"formula": "GdAl", "space_group": "Cmcm", "property": "altermagnetism and spin splitting", "method": {"name": "r²SCAN", "program": "dft", "known_error": "Its classing of a given order agreed with a second analysis for all 137 antiferromagnets in our tests, so it is as sure as the calculated order and structure."}, "notes": ["In the calculated order, spins are opposed in all of the Gd–Gd pairs at 3.33 Å and in none at 3.39 Å. The real crystal's pattern can be another.", "The remaining notes are on the crystal's structure and ground state.", "r²SCAN can choose the wrong magnetic order in a metal."], "structure": {"cell": {"a": 9.095, "b": 7.504, "c": 5.607}, "sites": [["Gd", "8g", 0.1833, 0.3473, 0.25], ["Al", "4a", 0, 0, 0], ["Al", "4c", 0, 0.6945, 0.25]], "relaxed_in": "r²SCAN", "starting_structure": "a calculated one from the Materials Project"}, "values": {"is_altermagnet": false, "largest_spin_moment_within_a_sphere_μB": 7.31, "best_other_order_less_best_altermagnet_meV_per_magnetic_atom": -43}, "ground_state": {"method": "r²SCAN", "program": "dft", "energy_above_hull_meV_per_atom": 30, "magnetic_order": "antiferromagnetic"}, "notes_on_the_results": {"notes": ["It isn't an altermagnet, since a translation takes one spin's atoms to the other's, which makes the two spins' bands the same at every k-point. Of the orders that were searched, the best altermagnet lies 43 meV per Gd higher. That compares the best order of each sort on the structure and k-points of the search's rougher runs, and so leaves out what each gains by relaxing.", "The remaining notes are on the crystal's structure and ground state.", "Another structure of this formula, in space group Cmcm too but with its atoms arranged differently, lies 8 meV per atom below the crystal."]}}